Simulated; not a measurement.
{"formula": "CuMg14AlO16", "space_group": "P4/mmm", "property": "Seebeck coefficient against doping and temperature", "of": {"carriers": "electrons"}, "method": {"name": "Boltzmann equation at a constant relaxation time, on r²SCAN's bands with spin–orbit coupling", "program": "The DFT code and BoltzTraP2 26.3.1", "known_error": "In our tests on 18 doped crystals with gaps under 1 eV in r²SCAN, it missed 76 measured coefficients by 24 μV/K in the median, and nine in ten by under 100. Our checks add no k-points between the lines that a note describes, so a value can occasionally be off by several times what they show, above all where many bands cross near an edge, as in a supercell."}, "notes": ["But for a few atoms, the crystal's cell is nearly 16 copies of a smaller one. The smaller cell's bands and phonon branches are folded into this one's zone, so a gap may be direct, or a state or mode lie at Γ, only by that folding.", "Each mass is that of one parabolic band with as many electrons and the same conductivity or Seebeck coefficient. Those are of the electrons alone, and count the undoped crystal's own among them.", "The values without an axis are for grains of all orientations side by side.", "While one sign of carrier conducts, the coefficient depends on how the relaxation time changes with energy, and not on its length. The second set of values has scattering in proportion to the density of states, which in doped crystals missed measurements by more, nearly always falling short, and sometimes had the wrong sign.", "The highest power factor is sought among the dopings of 10¹⁷ to 10²¹ per cm³ that give the coefficient the carriers' own sign, and leave the Fermi level within 0.5 eV of the gap.", "Doping only moves the Fermi level in the static crystal's bands, which is crude at 10²¹ per cm³. Phonon drag and polarons are left out, and whether the crystal can be so doped or so heated isn't calculated.", "The remaining notes are on the crystal's structure and ground state.", "r²SCAN binds monovalent Cu in oxides too weakly against divalent Cu and the metal, by about 0.1 eV for each Cu atom in our test against measurement. So it makes Cu₂O unstable against CuO and Cu, though the real one is stable.", "r²SCAN puts Cu's and Ag's filled d levels too high, so such a compound's gap is typically 0.8 to 1.5 eV too narrow, and can close."], "caution": "Some of these results are doubtful; see the notes after them.", "values": {"net_doping_per_cm3": [1e+18, 1e+19, 1e+20, 1e+21], "seebeck_coefficient_microvolt_per_K": {"300 K": [-362, -176, -51, null], "600 K": [-452, -259, -96, null], "900 K": [-483, -310, -134, null]}, "seebeck_coefficient_with_scattering_by_density_of_states_microvolt_per_K": {"300 K": [-318, -137, -31, null], "600 K": [-405, -214, -64, null], "900 K": [-446, -262, -94, null]}, "seebeck_coefficient_by_axis_microvolt_per_K": {"a": {"300 K": [-362, -176, -51, null], "600 K": [-452, -258, -96, null], "900 K": [-496, -310, -134, null]}, "c": {"300 K": [-362, -176, -51, null], "600 K": [-453, -259, -97, null], "900 K": [-457, -310, -134, null]}}, "conductivity_over_relaxation_time_1e18_per_ohm_m_s": {"300 K": [0.077, 0.76, 7.2, null], "600 K": [0.075, 0.74, 7.1, null], "900 K": [0.082, 0.73, 7.0, null]}, "conductivity_over_relaxation_time_by_axis_1e18_per_ohm_m_s": {"a": {"300 K": [0.076, 0.75, 7.1, null], "600 K": [0.074, 0.73, 7.0, null], "900 K": [0.08, 0.71, 6.9, null]}, "c": {"300 K": [0.079, 0.79, 7.4, null], "600 K": [0.077, 0.77, 7.3, null], "900 K": [0.086, 0.75, 7.2, null]}}, "undoped_seebeck_coefficient_microvolt_per_K": {"600 K": -677, "900 K": -469}, "undoped_seebeck_coefficient_with_scattering_by_density_of_states_microvolt_per_K": {"600 K": -792, "900 K": -536}, "undoped_seebeck_coefficient_by_axis_microvolt_per_K": {"a": {"600 K": -846, "900 K": -593}, "c": {"600 K": -423, "900 K": -283}}, "undoped_conductivity_over_relaxation_time_1e18_per_ohm_m_s": {"600 K": 0.00083, "900 K": 0.029}, "undoped_conductivity_over_relaxation_time_by_axis_1e18_per_ohm_m_s": {"a": {"600 K": 0.00075, "900 K": 0.026}, "c": {"600 K": 0.001, "900 K": 0.035}}, "undoped_carriers_of_each_sign_per_cm3": {"600 K": 1e+16, "900 K": 3.6e+17}, "fermi_level_above_the_conduction_band_bottom_eV": {"300 K": [-0.04, 0.03, 0.21, null], "600 K": [-0.14, -0.01, 0.2, null], "900 K": [-0.25, -0.07, 0.18, null]}, "conductivity_mass_in_electron_masses": {"300 K": [0.37, 0.37, 0.39, null], "600 K": [0.38, 0.38, 0.4, null], "900 K": [0.39, 0.39, 0.4, null]}, "seebeck_mass_in_electron_masses": {"300 K": [0.36, 0.36, 0.37, null], "600 K": [0.36, 0.36, 0.37, null], "900 K": [0.37, 0.37, 0.37, null]}, "highest_power_factor_over_relaxation_time_1e10_W_per_m_K2_s": {"300 K": 2.5, "600 K": 6.9, "900 K": 12}, "doping_at_that_power_factor_per_cm3": {"300 K": 2e+19, "600 K": 5e+19, "900 K": 1e+20}, "seebeck_coefficient_at_that_power_factor_microvolt_per_K": {"300 K": -131, "600 K": -133, "900 K": -136}, "gap_of_these_bands_eV": 0.97}, "structure": {"cell": {"a": 8.441, "c": 4.178}, "sites": [["Cu", "1a", 0, 0, 0], ["Mg", "2f", 0, 0.5, 0], ["Mg", "4j", 0.2447, 0.2447, 0], ["Mg", "4m", 0.2453, 0, 0.5], ["Mg", "4o", 0.2479, 0.5, 0.5], ["Al", "1c", 0.5, 0.5, 0], ["O", "1b", 0, 0, 0.5], ["O", "1d", 0.5, 0.5, 0.5], ["O", "2e", 0, 0.5, 0.5], ["O", "4k", 0.2509, 0.2509, 0.5], ["O", "4l", 0.269, 0, 0], ["O", "4n", 0.2717, 0.5, 0]], "relaxed_in": "r²SCAN", "starting_structure": "a calculated one from the Alexandria database"}, "ground_state": {"method": "r²SCAN", "program": "dft", "energy_above_hull_meV_per_atom": 71, "magnetic_order": "none"}, "notes_on_the_results": {"notes": ["The undoped crystal's own electrons and holes change the coefficient by 10 μV/K or more up to 10¹⁸ per cm³ at 900 K, and the second set's often at heavier doping and lower temperature too. Those values hang on the gap, and on giving electrons and holes the same relaxation time. r²SCAN usually makes a gap too narrow. HSE06 gives these bands a gap of 2.36 eV.", "The bands have a gap of 0.97 eV, against a gap of 0.98 eV without spin–orbit coupling.", "Within 0.3 eV of their bottom, the conduction bands have minima at Γ (one valley).", "The sums count the calculated bands' states within 1.2 eV of the band edges, with BoltzTraP2's limit on the Fermi function's argument (fd._FD_XMAX) set to 60. For the second set, our script finds the mean squared velocity at each energy in bins of 0.005 meV, on up to eight randomly shifted k-meshes.", "BoltzTraP2 interpolated the bands from 318 k-points that symmetry leaves distinct, and misses further points near the edges by about 1 meV. The crystal's lattice planes lie up to 8.4 Å apart, so each k-point near a band edge was put on a line of 16 across the zone, at right angles to those planes. As a check, the sums were repeated with lines of half as many, with other random shifts. That changes the given tables of Seebeck coefficients and conductivities by 1% or less, with a coefficient's size taken as at least 86 μV/K and at most 500.", "The undoped values hang on the gap, and the coefficient above all on the assumption that electrons and holes have the same relaxation time. At 600 K they hold only for a perfect crystal, since a real one's defects can outnumber so few carriers. At 300 K so few carriers cross the gap that they aren't given.", "A null Seebeck coefficient at one doping is where the Fermi level would lie over 0.5 eV beyond the gap, which wasn't calculated.", "The remaining notes are on the crystal's structure and ground state.", "Another structure of this formula, one from the Materials Project in space group Pmmm, lies 16 meV per atom below the crystal."]}, "run_times": {"this_property": ["r²SCAN+SOC single point with band energies, 3 runs (32 atoms, 72 k-points): from 32 s (bands at 87 k-points) to 55 s (bands at 17 k-points) on 16 vCPUs, summing to 2.1 min.", "r²SCAN+SOC single point with band energies, 2 runs (32 atoms, 72 k-points): 3.0 min (bands at 117 k-points) and 8.4 min (bands at 116 k-points) on 16 vCPUs (Intel Xeon).", "BoltzTraP2, band interpolation and Boltzmann transport, 2 runs (32 atoms, 4 bands): 6 s (318 irreducible k-points) and 6 s (185 irreducible k-points) on 4 vCPUs (AMD EPYC).", "BoltzTraP2, band interpolation and search for valleys (32 atoms, 4 bands, 91 irreducible k-points): 1 s on 4 vCPUs (AMD EPYC).", "Together these used 3.6 vCPU-hours."]}}